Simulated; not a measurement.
{"formula": "Ti5TaIr2", "space_group": "P-4m2", "property": "Mössbauer parameters", "of": {"nucleus": "193Ir"}, "method": {"name": "r²SCAN", "program": "dft", "known_error": "These runs use the DFT code's usual PAW data, as the ground state did."}, "notes": ["The hyperfine field rests on the calculated magnetic order, leaves out its orbital and dipolar parts, which can be as large, and isn't given as a value. It has hardly been tested at this nucleus, and may be several times off.", "Spin–orbit coupling is left out, which can move the gradients at and beside Ta and Ir. In our tests it moved some heavy elements' by next to nothing, and Bi's in Bi₂Se₃ by over half.", "The gradients are those of the magnetic state, whose order, uneven filling of the orbitals or slight distortion can give a site a gradient or an asymmetry that the structure's symmetry forbids."], "caution": "The crystal's structure or ground state is in some doubt; see the notes after the results.", "structure": {"cell": {"a": 5.029, "c": 5.01}, "sites": [["Ti", "1a", 0, 0, 0], ["Ti", "4k", 0.2496, 0.5, 0.2467], ["Ta", "1d", 0, 0, 0.5], ["Ir", "2g", 0, 0.5, 0.746]], "relaxed_in": "r²SCAN", "starting_structure": "a calculated one from the Open Quantum Materials Database"}, "values": {"sites": {"Ir": {"isomer_shift_mm_per_s": 1.95, "quadrupole_splitting_mm_per_s": -0.7, "Vzz_1e21_V_per_m2": -4.52, "asymmetry": 0.25, "Vzz_axis": "at right angles to c", "contact_hyperfine_field_T": null}}}, "ground_state": {"method": "r²SCAN", "program": "dft", "energy_above_hull_meV_per_atom": 0, "magnetic_order": "antiferromagnetic", "kind_of_order_is_decided_in_this_method": false}, "notes_on_the_results": {"notes": ["The parameters are for atoms at rest. Velocities are for the γ ray of 73 keV. The splitting has the sign of eQVzz, for the ground level's tabulated quadrupole moment Q of +751 mb (Stone, IAEA, INDC(NDS)-0833, 2021).", "At Ir the calculation gives a contact hyperfine field of size 7.8 T.", "By Löwdin's projections in the DFT code, Ir's d orbitals hold 7.93 electrons, and dxy + dx²−y² − (dxz + dyz)/2 − dz² is +0.02, with z along the axis of Vzz. These counts move charge from anions to cations, so they compare only between sites with like neighbours, and to about 0.03 electron. A positive imbalance makes Vzz more positive, but uneven p orbitals, which aren't counted, often outweigh it.", "The isomer shift is against Ir metal, from the density at the nucleus by a straight line that is fitted to the measured shifts of 7 sites. So few sites make the known error itself unsure, and five of them are complex ions, which we calculated in salts of our own choice.", "The remaining notes are on the crystal's structure and ground state.", "The magnetic order is undecided, since the lowest states are too close to rank with confidence. DFT often gives a metal weak moments that the real one lacks, so this one's may not be real."]}, "run_times": {"this_property": ["r²SCAN single point with electric field gradients (16 atoms, 810 k-points, spin-polarised): 4.0 min on 16 vCPUs (Intel Xeon).", "r²SCAN single point with electric field gradients on a coarser k-mesh as a check (16 atoms, 384 k-points, spin-polarised): 3.7 min on 4 vCPUs (Intel Xeon).", "r²SCAN single point (16 atoms, 384 k-points, spin-polarised): 88 s on 16 vCPUs (AMD EPYC).", "Together these used 1.7 vCPU-hours."]}}